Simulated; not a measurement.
{"formula": "MoSe2", "space_group": "P6_3/mmc", "property": "a dopant's or impurity's charge states, levels and formation energy", "of": {"defect": "Sn on Se's site"}, "series": ["Guests on Se's site in MoSe2 (P6_3/mmc)", "Sn on Se's site in different crystals"], "results": {"r²SCAN+rVV10": {"method": {"name": "r²SCAN+rVV10 supercell at one k-point, searched from several starting structures in PBEsol, corrected for its size, and set against HSE06's band edges, with the energies of the states that are stable or nearly so from a larger supercell of 114 atoms at four k-points", "program": "VASP 6.6.1 for the supercells and the alignment of the band edges, and our DFT code for the host's permittivities, gap in HSE06 and competing phases, with our own scripts for the search, the relaxations and the size correction", "known_error": "As it's run here, against 16 measured levels of s and p elements on a site (12 in Si or Ge), this method was 0.09 eV off on average, or 7% of the gap (34% at worst), where guessing mid-gap is 31% off. That passed our mark. It gave no value for 2 more. The tests of the method as it's run here weren't blind: the calculation, and our rules for which values count, were refined after results on those cases had been seen, though nothing was fitted to them. Formation energies were checked only for 8 interstitial 3d metals in Si, and were 0.43 eV (16%) from measured ones on average, and mostly too low.", "formation_energies": "They are VASP's, all shifted by under 0.01 eV, which is our DFT code's difference from it on single points at a charge of −1, each with its own elements. That is because VASP's PAW files here are lighter."}, "values": {"host_band_gap_in_HSE06_eV": 1.39, "stable_charges": [0, -1, -2], "transition_levels": [{"charges": "0/-1", "above_valence_band_eV": 0.62, "below_conduction_band_eV": 0.77}, {"charges": "-1/-2", "above_valence_band_eV": 0.93, "below_conduction_band_eV": 0.46}], "formation_energy_with_fermi_level_at_valence_band_top_eV": {"+2": 2.37, "0": 1.77, "-1": 2.39, "-2": 3.33}, "formation_energy_with_fermi_level_in_mid_gap_eV": 1.7, "growth_for_these_energies": {"favours_the_defect": "most", "chemical_potentials_from_elements_at_0_K_eV": {"Sn": 0.0, "Se": -1.13}, "in_equilibrium_with": ["elemental Mo", "elemental Sn"]}, "unpaired_electrons": {"0": 2, "-1": 1, "-2": 0}}, "bader_charges": {"method": "Bader's partition of r²SCAN+rVV10's density in our DFT code, on VASP's structures and spins, in units of e. They are usually much smaller than formal charges.", "by_the_cell's_charge": {"0": {"guest": 0.42, "atom_that_it_replaces": -0.53, "nearest_neighbours": [{"element": "Mo", "count": 3, "mean_charge": 0.88, "in_the_perfect_crystal": 1.07}, {"element": "Se", "count": 9, "mean_charge": -0.57, "in_the_perfect_crystal": -0.53}]}, "−1": {"guest": 0.3, "atom_that_it_replaces": -0.53, "nearest_neighbours": [{"element": "Mo", "count": 3, "mean_charge": 0.86, "in_the_perfect_crystal": 1.07}, {"element": "Se", "count": 9, "mean_charge": -0.59, "in_the_perfect_crystal": -0.53}]}, "−2": {"guest": 0.19, "atom_that_it_replaces": -0.53, "nearest_neighbours": [{"element": "Mo", "count": 3, "mean_charge": 0.84, "in_the_perfect_crystal": 1.07}, {"element": "Se", "count": 9, "mean_charge": -0.6, "in_the_perfect_crystal": -0.53}]}}}, "second_code": {"method": "Our DFT code repeated the stable states in r²SCAN+rVV10 as single points on VASP's structures and spins, with its own PAW files and its own energies of the elements. It then searched each for a lower electronic state, with the spin free and the atoms held. The structures, the band edges, any change in a larger supercell and any hydrogen-like estimate are taken from the first calculation, so those aren't checked.", "levels_above_valence_band": {"(0/−1)": {"VASP_eV": 0.62, "dft_eV": 0.64, "difference_as_percent_of_the_gap": 0.9}, "(−1/−2)": {"VASP_eV": 0.93, "dft_eV": 0.94, "difference_as_percent_of_the_gap": 0.4}}, "formation_energy_from_the_elements_in_mid_gap": {"VASP_eV": 2.83, "dft_eV": 2.83, "difference_as_percent": 0.1}, "search_by_charge": {"0": "It found no state more than 0.05 eV lower.", "−1": "It found no state more than 0.05 eV lower.", "−2": "It found no state more than 0.05 eV lower."}}, "g0w0": {"method": "Our DFT code ran G₀W₀ from r²SCAN, without spin–orbit coupling, on the host's own cell, with a k-mesh of 5×5×2, and on the defect's closed shells, with the supercell's 54 sites and one k-point. A closed shell's quasiparticle gives the level with the atoms held, and our own code corrects that for the cell's size, taking its charge as a point. It also adds the change that treating the layers as dielectric slabs makes to r²SCAN+rVV10's level in that cell. VASP's energy of the relaxation that follows is added where an electron leaves, and subtracted where one arrives. A level that takes several electrons at once is the mean of its steps. These levels weren't converged in the cell's size or checked against measurements, and a d or f level can depend strongly on the functional from which G₀W₀ starts.", "host's_gap_eV": 1.3, "levels": {"(−1/−2)": {"r²SCAN+rVV10's_level_as_percent_of_HSE06's_gap": 67, "G₀W₀'s_level_above_its_valence_band_eV": 0.93, "as_percent_of_its_gap": 72, "steps": [{"from_charge": -2, "to_charge": -1, "G₀W₀'s_level_with_the_atoms_held_eV": 0.85, "r²SCAN+rVV10's_relaxation_energy_eV": 0.09, "change_in_a_larger_supercell_eV": -0.01}]}}}}, "HSE06": {"method": {"name": "HSE06 supercell at one k-point, with the atoms relaxed from where r²SCAN+rVV10 left them after a search in PBEsol, and corrected for its size, with r²SCAN+rVV10's changes of energy in a larger supercell of 114 atoms at four k-points", "program": "Our DFT code, after the semilocal runs in VASP 6.6.1, with our own scripts for the search, the relaxations and the size correction", "known_error": "As it's run here, against 18 measured levels of s and p elements on a site (13 in Si or Ge), this method was 0.08 eV off on average, or 9% of the gap (36% at worst), and mostly too high, where guessing mid-gap is 32% off. That passed our mark. The tests of the method as it's run here weren't blind: the calculation, and our rules for which values count, were refined after results on those cases had been seen, though nothing was fitted to them."}, "values": {"host_band_gap_eV": 1.41, "stable_charges": [0, -1, -2], "further_charges_may_be_stable": true, "transition_levels": [{"charges": "0/-1", "above_valence_band_eV": 0.56, "below_conduction_band_eV": 0.85}, {"charges": "-1/-2", "above_valence_band_eV": 0.86, "below_conduction_band_eV": 0.55}], "capture_of_a_carrier": {"check_of_the_relaxation_energy": {"method": "r²SCAN+rVV10 in VASP, on its own structures, corrected for each cell's size", "in_the_first_supercell_at_one_k_point_eV": 0.09, "in_114_atoms_with_four_k_points_eV": 0.11}, "charge_before": 0, "captures": "electron", "zero_phonon_line_eV": 0.85, "relaxation_energy_eV": 0.13, "mean_phonon_energy_meV": 22, "huang_rhys_factor": 5.7, "classical_barrier_to_nonradiative_capture_eV": 1.04, "emission_peak_if_radiative_eV": 0.72, "emission_width_at_300_K_eV": 0.2}}}, "DD-RSH-CAM": {"method": {"name": "DD-RSH-CAM supercell at one k-point, with the atoms relaxed from where r²SCAN+rVV10 left them after a search in PBEsol, and corrected for its size, with r²SCAN+rVV10's changes of energy in a larger supercell of 114 atoms at four k-points", "program": "Our DFT code, after the semilocal runs in VASP 6.6.1, with our own scripts for the search, the relaxations and the size correction", "known_error": "As it's run here, against 16 measured levels of s and p elements on a site (13 in Si or Ge), this method was 0.10 eV off on average, or 10% of the gap (42% at worst), and mostly too high, where guessing mid-gap is 31% off. That passed our mark. It gave no value for 2 more. The tests of the method as it's run here weren't blind: the calculation, and our rules for which values count, were refined after results on those cases had been seen, though nothing was fitted to them."}, "values": {"host_band_gap_eV": 1.38, "stable_charges": [0, -1, -2], "further_charges_may_be_stable": true, "transition_levels": [{"charges": "0/-1", "above_valence_band_eV": 0.59, "below_conduction_band_eV": 0.8}, {"charges": "-1/-2", "above_valence_band_eV": 0.88, "below_conduction_band_eV": 0.51}], "capture_of_a_carrier": {"check_of_the_relaxation_energy": {"method": "r²SCAN+rVV10 in VASP, on its own structures, corrected for each cell's size", "in_the_first_supercell_at_one_k_point_eV": 0.09, "in_114_atoms_with_four_k_points_eV": 0.11}, "charge_before": 0, "captures": "electron", "zero_phonon_line_eV": 0.8, "relaxation_energy_eV": 0.12, "mean_phonon_energy_meV": 22, "huang_rhys_factor": 5.6, "classical_barrier_to_nonradiative_capture_eV": 0.92, "emission_peak_if_radiative_eV": 0.68, "emission_width_at_300_K_eV": 0.19}}}}, "formation_energy_from_the_elements_in_mid_gap": {"about": "The guest comes from its element at 0 K, and any atom that it replaces returns to its own, so no compound limits their chemical potentials. The Fermi level is in the middle of HSE06's gap, and each method has its own lowest charge there. The elements have r²SCAN's structures and magnetic orders in each method, but for weak moments and moves worth under 0.05 eV, and any change that r²SCAN found in a larger supercell is added in each. Unless it's noted otherwise, the r²SCAN and rev-vdW-DF2 values are VASP's, shifted by our DFT code's difference from it on single points in r²SCAN. The HSE06 value comes from the same code and supercells as its levels, with no dispersion forces. The rev-vdW-DF2 value comes from single points in VASP on r²SCAN's structures and spins, at each charge within 0.5 eV of the lowest in r²SCAN. HSE06's and rev-vdW-DF2's formation energies haven't been checked against measurements.", "r²SCAN+rVV10": {"program": "VASP, shifted towards our DFT code", "charge": -1, "energy_eV": 2.83}, "HSE06": {"program": "our DFT code", "charge": -1, "energy_eV": 2.79, "by_charge_with_fermi_level_at_valence_band_top_eV": {"0": 2.93, "−1": 3.5, "−2": 4.36}}, "rev-vdW-DF2": {"program": "VASP, shifted towards our DFT code", "charge": -1, "energy_eV": 2.58}, "agreement": {"on_the_sign": "they agree", "spread_eV": 0.25, "spread_as_percent_of_the_mean_size": 9}}, "explaining_quantities": {"about": "These are for the first supercell, and the charges that came out stable, except those whose energy is only an estimate. Each functional relaxes from the last one's structure, and stops once it's predicted to gain under 8 meV more (16 in r²SCAN, after its first step), so distances may be a few hundredths of an Å off its own minimum, or still the last one's. One k-point can split bonds that should be equal, by as much as 6% for a soft centre in a narrow gap, and so a splitting of that size doesn't show a real distortion. A guest's move off its site may be false too. Orbitals are Kohn–Sham ones at the supercell's one k-point, which misses the band edges, and count from that functional's own valence-band top with no correction for the cell's charge, so they aren't transition levels. The nearest atoms needn't all be bonded.", "host_band_edges_on_r²SCAN+rVV10's_structure_with_the_mean_potentials_aligned": {"r²SCAN+rVV10": {"valence_band_top_eV": 0.0, "conduction_band_bottom_eV": 0.98}, "HSE06": {"valence_band_top_eV": -0.24, "conduction_band_bottom_eV": 1.15}}, "host_static_permittivity_in_r²SCAN_principal_values": [6.8, 16.4, 16.4], "r²SCAN+rVV10": {"moments_and_shares": "within VASP's atomic spheres", "nearest_atoms_of_the_replaced_atom_Å": {"Mo": [2.52, 2.53, 2.53]}, "by_charge": {"0": {"nearest_atoms_Å": {"Mo": [2.87, 2.94, 2.95], "Se": [3.27, 3.27, 3.32, 3.33, 3.35, 3.35, 3.36, 3.4, 3.4]}, "guest_off_its_site_Å": 0.46, "largest_move_of_a_host_atom_Å": 0.11, "the_cell's_moment_μB": 2, "moment_on_the_guest_μB": 0.18, "highest_filled_orbital": {"eV": -0.04, "percent_on_the_guest": 18}, "lowest_empty_orbital": {"eV": 0.37, "percent_on_the_guest": 13}}, "-1": {"no_atom_moved_in_this_functional": true, "nearest_atoms_Å": {"Mo": [2.84, 2.87, 2.88], "Se": [3.3, 3.3, 3.31, 3.32, 3.33, 3.33, 3.36, 3.37, 3.38]}, "guest_off_its_site_Å": 0.44, "largest_move_of_a_host_atom_Å": 0.05, "the_cell's_moment_μB": 1, "moment_on_the_guest_μB": 0.1, "highest_filled_orbital": {"eV": 0.26, "percent_on_the_guest": 14}, "lowest_empty_orbital": {"eV": 0.61, "percent_on_the_guest": 13}}, "-2": {"no_atom_moved_in_this_functional": true, "nearest_atoms_Å": {"Mo": [2.8, 2.82, 2.82], "Se": [3.3, 3.31, 3.31, 3.32, 3.32, 3.32, 3.41, 3.41, 3.42]}, "guest_off_its_site_Å": 0.37, "largest_move_of_a_host_atom_Å": 0.05, "the_cell's_moment_μB": 0, "highest_filled_orbital": {"eV": 0.52, "percent_on_the_guest": 14}, "lowest_empty_orbital": {"eV": 1.27, "percent_on_the_guest": 0}}}}, "HSE06": {"moments_and_shares": "Hirshfeld's and Voronoi's, in our DFT code", "nearest_atoms_of_the_replaced_atom_Å": {"Mo": [2.51, 2.51, 2.52]}, "by_charge": {"+1": {"is_settled": false, "nearest_atoms_Å": {"Mo": [2.94, 2.97, 3.0], "Se": [3.27, 3.28, 3.29, 3.31, 3.31, 3.34, 3.34, 3.35, 3.35]}, "guest_off_its_site_Å": 0.61, "largest_move_of_a_host_atom_Å": 0.05, "the_cell's_moment_μB": 1, "moment_on_the_guest_μB": 0.18, "highest_filled_orbital": {"eV": -0.24, "percent_on_the_guest": 5}, "lowest_empty_orbital": {"eV": 0.4, "percent_on_the_guest": 19}}, "0": {"nearest_atoms_Å": {"Mo": [2.89, 2.96, 2.96], "Se": [3.28, 3.28, 3.32, 3.33, 3.35, 3.35, 3.36, 3.39, 3.39]}, "guest_off_its_site_Å": 0.5, "largest_move_of_a_host_atom_Å": 0.11, "the_cell's_moment_μB": 2, "moment_on_the_guest_μB": 0.23, "highest_filled_orbital": {"eV": -0.04, "percent_on_the_guest": 20}, "lowest_empty_orbital": {"eV": 0.8, "percent_on_the_guest": 16}}, "-1": {"nearest_atoms_Å": {"Mo": [2.83, 2.86, 2.89], "Se": [3.28, 3.28, 3.32, 3.33, 3.34, 3.34, 3.41, 3.42, 3.45]}, "guest_off_its_site_Å": 0.43, "largest_move_of_a_host_atom_Å": 0.07, "the_cell's_moment_μB": 1, "moment_on_the_guest_μB": 0.12, "highest_filled_orbital": {"eV": 0.27, "percent_on_the_guest": 18}, "lowest_empty_orbital": {"eV": 1.08, "percent_on_the_guest": 17}}, "-2": {"no_atom_moved_in_this_functional": true, "nearest_atoms_Å": {"Mo": [2.79, 2.8, 2.8], "Se": [3.3, 3.31, 3.31, 3.32, 3.32, 3.32, 3.45, 3.45, 3.45]}, "guest_off_its_site_Å": 0.37, "largest_move_of_a_host_atom_Å": 0.05, "the_cell's_moment_μB": 0, "highest_filled_orbital": {"eV": 0.53, "percent_on_the_guest": 20}, "lowest_empty_orbital": {"eV": 1.64, "percent_on_the_guest": 0}}}}, "DD-RSH-CAM": {"moments_and_shares": "Hirshfeld's and Voronoi's, in our DFT code", "nearest_atoms_of_the_replaced_atom_Å": {"Mo": [2.51, 2.52, 2.52]}, "by_charge": {"+1": {"is_settled": false, "nearest_atoms_Å": {"Mo": [2.94, 2.97, 3.0], "Se": [3.27, 3.27, 3.29, 3.32, 3.32, 3.33, 3.34, 3.35, 3.35]}, "guest_off_its_site_Å": 0.62, "largest_move_of_a_host_atom_Å": 0.05, "the_cell's_moment_μB": 1, "moment_on_the_guest_μB": 0.17, "highest_filled_orbital": {"eV": -0.22, "percent_on_the_guest": 6}, "lowest_empty_orbital": {"eV": 0.43, "percent_on_the_guest": 19}}, "0": {"nearest_atoms_Å": {"Mo": [2.9, 2.96, 2.97], "Se": [3.28, 3.28, 3.32, 3.33, 3.35, 3.35, 3.35, 3.38, 3.39]}, "guest_off_its_site_Å": 0.51, "largest_move_of_a_host_atom_Å": 0.11, "the_cell's_moment_μB": 2, "moment_on_the_guest_μB": 0.21, "highest_filled_orbital": {"eV": -0.02, "percent_on_the_guest": 21}, "lowest_empty_orbital": {"eV": 0.8, "percent_on_the_guest": 17}}, "-1": {"nearest_atoms_Å": {"Mo": [2.84, 2.87, 2.89], "Se": [3.28, 3.28, 3.32, 3.32, 3.34, 3.34, 3.4, 3.42, 3.44]}, "guest_off_its_site_Å": 0.44, "largest_move_of_a_host_atom_Å": 0.08, "the_cell's_moment_μB": 1, "moment_on_the_guest_μB": 0.11, "highest_filled_orbital": {"eV": 0.29, "percent_on_the_guest": 18}, "lowest_empty_orbital": {"eV": 1.06, "percent_on_the_guest": 17}}, "-2": {"no_atom_moved_in_this_functional": true, "nearest_atoms_Å": {"Mo": [2.79, 2.8, 2.81], "Se": [3.3, 3.31, 3.31, 3.32, 3.32, 3.32, 3.45, 3.45, 3.45]}, "guest_off_its_site_Å": 0.37, "largest_move_of_a_host_atom_Å": 0.05, "the_cell's_moment_μB": 0, "highest_filled_orbital": {"eV": 0.51, "percent_on_the_guest": 20}, "lowest_empty_orbital": {"eV": 1.64, "percent_on_the_guest": 0}}}}}, "structure": {"host": {"relaxed_in": "r²SCAN+rVV10", "relaxed_by": "our DFT code", "cell": {"a": 3.305, "c": 13.093}, "sites": [["Mo", "2c", "1/3", "2/3", 0.25], ["Se", "4f", "1/3", "2/3", 0.6234]], "starting_structure": "a calculated one from the Materials Project"}, "defect_in_r²SCAN+rVV10": {"supercell_vectors_Å": [[9.916, 0.0, 0.0], [4.958, 8.588, 0.0], [0.0, 0.0, 13.093]], "the_16_nearest_atoms_from_the_guest_by_charge_Å": {"0": [["Mo", -1.58, -0.91, 2.22], ["Mo", 1.7, -0.94, 2.21], ["Mo", 0.03, 1.94, 2.22], ["Se", -3.23, 0.03, 0.51], ["Se", -1.58, -2.81, 0.51], ["Se", -1.6, 2.86, 0.51], ["Se", 1.68, -2.82, 0.51], ["Se", -1.61, -0.93, -2.79], ["Se", 1.68, 2.86, 0.52], ["Se", 3.32, 0.01, 0.51], ["Se", 0.05, 1.94, -2.79], ["Se", 1.71, -0.93, -2.79], ["Se", 0.06, 0.03, 3.85], ["Mo", -3.24, 1.93, 2.17], ["Mo", 0.05, -3.77, 2.17], ["Mo", 3.34, 1.92, 2.17]], "-1": [["Mo", -1.66, -0.93, 2.11], ["Mo", 1.7, -0.9, 2.13], ["Mo", 0.05, 1.93, 2.13], ["Se", 1.65, -2.82, 0.46], ["Se", -1.65, -2.83, 0.43], ["Se", -1.63, 2.84, 0.46], ["Se", -3.29, 0.01, 0.42], ["Se", 3.3, 0.02, 0.43], ["Se", 1.66, 2.85, 0.43], ["Se", -1.64, -0.94, -2.78], ["Se", 1.67, -0.94, -2.78], ["Se", 0.01, 1.92, -2.78], ["Se", 0.01, 0.01, 3.73], ["Mo", 0.0, -3.78, 2.09], ["Mo", -3.29, 1.91, 2.09], ["Mo", 3.31, 1.92, 2.1]], "-2": [["Mo", -1.66, -0.96, 2.04], ["Mo", 1.68, -0.97, 2.05], ["Mo", 0.0, 1.94, 2.05], ["Se", 3.28, 0.0, 0.37], ["Se", 1.64, 2.85, 0.37], ["Se", -3.29, 0.0, 0.36], ["Se", -1.65, -2.85, 0.37], ["Se", -1.66, 2.85, 0.38], ["Se", 1.64, -2.86, 0.38], ["Se", 1.65, -0.95, -2.83], ["Se", -1.65, -0.95, -2.83], ["Se", 0.0, 1.9, -2.84], ["Se", 0.0, 0.0, 3.64], ["Mo", 3.31, 1.91, 2.02], ["Mo", 0.0, -3.83, 2.03], ["Mo", -3.32, 1.91, 2.03]]}}}, "notes": {"on all the methods": ["Charges from +4 to −2 were calculated, in a supercell of 54 atoms whose images lie 9.9 Å apart. There, at one mean-value k-point, away from Γ, VASP relaxed 71 defect structures with PBEsol, and then, with r²SCAN+rVV10, the best at each charge that the defect held. A relaxation stops, often at its first step in the second functional, once it is predicted to gain under 4 meV more in the first or 8 meV in the second (16 after its first step), and that gain is counted. One that runs out of steps may have up to 50 meV left. The size correction (after Kumagai and Oba) uses a static permittivity of 6.8 to 16.4 by axis. That correction takes the crystal as uniform, and served for the search's comparisons of sites, structures and spins in PBEsol and r²SCAN+rVV10, and for relaxation energies. For the formation energies and levels it was then replaced, in each functional and supercell, by a like correction for a Gaussian charge in a stack of dielectric slabs, one for each layer, with 0.6 Å of vacuum between them and the same overall permittivities. That includes a dipole across the nearest gap between layers, whose size was matched to the far atoms' potentials. None of the tests against measurements used the slabs. Of the structures in PBEsol, 44 began from random distortions, at charges of +2, +1, 0, −1 and −2. Where PBEsol left other forms near the best there, the lowest few were relaxed in r²SCAN+rVV10 too. That stage found no clearly lower state that is counted.", "Each layer's mean position in its plane was held, since in a supercell one defect can make whole layers slide, as it couldn't in a large crystal.", "Only the nearest neighbours are listed, so longer bonds may be left out.", "Every value leaves out spin–orbit coupling, which in r²SCAN+rVV10 hardly changes the host's gap.", "The host was relaxed with its symmetry kept. On a coarser k-mesh that both codes took, VASP's gap with the supercell's PAW files differs from our DFT code's in HSE06 by −0.001 eV (−0.1%), and in DD-RSH-CAM by +0.014 eV (+1.0%).", "DD-RSH-CAM's share of exact exchange comes from the electronic permittivity in r²SCAN, and wasn't made self-consistent. Fitted to the screening in the random-phase approximation on r²SCAN's bands, its inverse range is 1.35 Å⁻¹.", "The search can still miss a lower structure. In 91 settled defects of a random sample, twelve further random starting structures at each charge that they held lowered the least energy at some Fermi level by over 0.1 eV in 11, in r²SCAN's first supercell. The median of those falls was 0.4 eV (17% of the gap), and the largest 1.9 eV. Counting unstable charges too, 27 of 424 states fell by over 0.1 eV. This record's values include no such further random structures.", "To scale any error here, 0.1 eV is 7.2% of this crystal's gap in HSE06. The tests and other runs of ours that the methods' notes cite mostly used earlier builds of the programs."], "on r²SCAN+rVV10": ["Aligned by the mean electrostatic potential, HSE06's valence-band top lies 0.24 eV below r²SCAN+rVV10's, and its conduction-band bottom 0.18 eV above r²SCAN+rVV10's, whose gap is 0.98 eV with the supercell's settings. Unless it is said below, a deep level stays put while those edges move, so its depth changes by that edge's shift.", "With r²SCAN+rVV10, VASP also relaxed the states that are stable or nearly so in a larger supercell, of 114 atoms whose images lie 14.4 Å apart, and corrected them likewise. That changed their energies by +0.02 eV at +1, 0.00 eV at 0, +0.02 eV at −1, −0.03 eV at −1 with the hole trapped and +0.01 eV at −2. In that cell they and the perfect crystal were last relaxed with four k-points in place of one, which by itself changed their energies by up to 0.01 eV, except that a state with a trapped or a widely spread carrier kept one, and takes that change from a state without it. The results include those changes, while the structures and the relaxation that follows a capture are the first cell's. Any other charge takes the change of the nearest one that was repeated without a trapped carrier. Counting from the valence-band top, the first cell alone gave (0/−1) at 0.61 eV; (−1/−2) at 0.94 eV.", "No positive state was found to be stable in the gap (though the crossing (+1/0) lies only 0.12 eV inside the valence band).", "At a charge of −2, it has 3 Mo at 2.81 Å and 9 Se at 3.30 to 3.42 Å, where Se had 3 Mo at 2.53 Å and 6 Se at 3.31 Å, and lies 0.4 Å off the site. At a charge of −1, with one unpaired electron and 62% of the atoms' spin on two Mo, it has 3 Mo at 2.84 to 2.88 Å and 9 Se at 3.30 to 3.38 Å, where Se had 3 Mo at 2.53 Å and 6 Se at 3.31 Å, and lies 0.4 Å off the site. At a charge of 0, with two unpaired electrons and 76% of the atoms' spin on three Mo, it has 3 Mo at 2.87 to 2.95 Å and 9 Se at 3.27 to 3.40 Å, where Se had 3 Mo at 2.53 Å and 6 Se at 3.31 Å, and lies 0.5 Å off the site.", "At a charge of 0 the defect can capture an electron from the conduction-band bottom, which frees 0.77 eV. The atoms then move, by 2.9 amu^½ Å in mass-weighted distance, and give 0.09 eV to phonons, so the emission peaks at 0.68 eV. By the forces that set off that motion, the phonons' mean energy is 22 meV, and so the Huang–Rhys factor is 4.1. That makes the band 0.11 eV wide at half its height in the cold, and 0.17 eV at 300 K. The two states' parabolas cross 1.3 eV up, which is the classical barrier to capture without light. Any error in HSE06's gap passes into these energies. Stiff modes rule the phonons' mean energy, so the Huang–Rhys factor is a lower bound. In our tests of an earlier version of this method in GaN, emission peaks were 0.15 to 0.9 eV too low, or 4 to 26% of its gap.", "These numbers aren't settled, and are only for information. With the Fermi level at the valence-band top, the formation energy came out at 1.89 eV at a charge of +1.", "At a charge of +2, where it isn't stable, the last carriers may be the band's own, which only so small a cell holds near the defect.", "The chemical potentials rest on energies at 0 K in r²SCAN+rVV10, by our DFT code, of the elements, the host and any competing phases, each relaxed within its symmetry and searched for lower magnetic states in small cells. Those phases were picked from lists of known and predicted crystals by earlier calculations and learned potentials' estimates, so one may have been missed. Unmeasured cells that seem to be only the host with a little of the guest weren't counted."], "on HSE06": ["Our DFT code then relaxed the perfect cell and eight of the defect's structures in HSE06, on the same lattice but without dispersion forces. The perfect cell's atoms moved by up to 0.02 Å, which gained 0.16 eV, and the defect's structures were given the same moves beforehand. The valence-band top and the gap of 1.41 eV are HSE06's by our DFT code for the crystal's own cell, whose atoms were relaxed likewise, but on a k-mesh and with its symmetry kept. That widened the gap by 0.02 eV.", "A charge of +1 isn't counted, since its last carriers may belong to the host, and stay near the defect only in so small a cell. But it may be a real state of the defect.", "At each structure's end our DFT code searched for a lower electronic state, with the net spin free. The atoms were held in that search, so it can miss a state that is lower only once they have moved. At a charge of +2 it found a state 0.07 eV lower, with a net moment of 0.0 μB, which isn't counted, since a carrier is in a band or a wide orbital there, which gains too much by exchange with itself in so small a cell.", "With r²SCAN+rVV10, VASP also relaxed the states that are stable or nearly so in a larger supercell, of 114 atoms whose images lie 14.4 Å apart, and corrected them likewise. That changed their energies by +0.02 eV at +1, 0.00 eV at 0, +0.02 eV at −1 and +0.01 eV at −2. In that cell they and the perfect crystal were last relaxed with four k-points in place of one, which by itself changed their energies by up to 0.01 eV, except that a state with a trapped or a widely spread carrier kept one, and takes that change from a state without it. HSE06 wasn't run in that cell, and its energies at those charges are given the same changes. Any other charge takes the change of the nearest one that was repeated without a trapped carrier. Where its own hole is spread and not trapped, that state takes the change of the one without it.", "As the Fermi level rises through the gap, the defect's charge seems to go from +1 to 0, then −1, then −2. (+1/0) isn't settled, and came out 0.00 eV above the valence-band top and 1.41 eV below the conduction-band bottom. (0/−1) lies 0.56 eV above the valence-band top and 0.85 eV below the conduction-band bottom. (−1/−2) lies 0.86 eV above the valence-band top and 0.55 eV below the conduction-band bottom.", "Counting from the valence-band top, the study from r²SCAN+rVV10's energies, in HSE06's gap of 1.39 eV on r²SCAN's structure, has (0/−1) at 0.62 eV; (−1/−2) at 0.93 eV.", "At a charge of −2, it has 3 Mo at 2.80 Å and 6 Se at 3.31 Å, where Se had 3 Mo at 2.51 Å and 6 Se at 3.31 Å, and lies 0.4 Å off the site. At a charge of −1, with one unpaired electron and 49% of the atoms' spin on one Mo, it has 3 Mo at 2.83 to 2.89 Å and 9 Se at 3.28 to 3.45 Å, where Se had 3 Mo at 2.51 Å and 6 Se at 3.31 Å, and lies 0.4 Å off the site. At a charge of 0, with two unpaired electrons and 82% of the atoms' spin on three Mo and one Sn, it has 3 Mo at 2.89 to 2.96 Å and 9 Se at 3.28 to 3.39 Å, where Se had 3 Mo at 2.51 Å and 6 Se at 3.31 Å, and lies 0.5 Å off the site. At a charge of +1, with one unpaired electron and 72% of the atoms' spin on three Mo, it has 3 Mo at 2.94 to 3.00 Å and 9 Se at 3.27 to 3.35 Å, where Se had 3 Mo at 2.51 Å and 6 Se at 3.31 Å, and lies 0.6 Å off the site.", "The defect's own relaxation in HSE06 gained 0.00 eV at +2, 0.01 eV at +1, 0.01 eV at 0, 0.01 eV at −1 and 0.00 eV at −2.", "At a charge of 0 the defect can capture an electron from the conduction-band bottom, which frees 0.85 eV. The atoms then move, by 2.1 amu^½ Å in mass-weighted distance, and give 0.13 eV to phonons, so the emission peaks at 0.72 eV. By the forces that set off that motion, the phonons' mean energy is 22 meV, and so the Huang–Rhys factor is 5.7. That makes the band 0.13 eV wide at half its height in the cold, and 0.20 eV at 300 K. The two states' parabolas cross 1.0 eV up, which is the classical barrier to capture without light. Any error in HSE06's gap passes into these energies. Stiff modes rule the phonons' mean energy, so the Huang–Rhys factor is a lower bound. This hybrid's light, as it's calculated here, wasn't checked against measurement.", "These further numbers aren't settled. Another state at a charge of +1 isn't counted, since a carrier has a wide orbital, which in so small a cell gains too much by exchange with itself. If it is counted, then by HSE06's own states, at +2, +1, 0, −1 and −2, (+1/0) lies 0.05 eV above the valence-band top. The energy of so spread a hole depends on the cell. At its one k-point, the perfect crystal's highest filled level lies 0.26 eV below the valence-band top, and the hole gains up to 0.12 eV by exchange with itself."], "on DD-RSH-CAM": ["Our DFT code then relaxed the perfect cell and eight of the defect's structures in DD-RSH-CAM, on the same lattice but without dispersion forces. The perfect cell's atoms moved by up to 0.02 Å, which gained 0.14 eV, and the defect's structures were given the same moves beforehand. The valence-band top and the gap of 1.38 eV are DD-RSH-CAM's by our DFT code for the crystal's own cell, whose atoms were relaxed likewise, but on a k-mesh and with its symmetry kept. That widened the gap by 0.02 eV. DD-RSH-CAM's share of exact exchange falls from 100% at short range to 8% at long range, which is the inverse of the crystal's electronic permittivity, and is half way between at 0.4 Å. Where a band edge is made of d levels whose shell isn't full, DD-RSH-CAM's gap can be far too wide: by 1 to 3 eV in the monoxides from MnO to NiO (Liu et al., 2020, J. Phys.: Condens. Matter 32, 015502). In our tests it is 0.7 eV too wide in TiO₂, whose shell is empty, and in LiCoO₂, whose cobalt has no moment, it is 6.5 eV where HSE06 gives 4.2.", "A charge of +1 isn't counted, since its last carriers may belong to the host, and stay near the defect only in so small a cell. But it may be a real state of the defect.", "At each structure's end our DFT code searched for a lower electronic state, with the net spin free. The atoms were held in that search, so it can miss a state that is lower only once they have moved. At a charge of +2 the state that counts is that search's, with opposed moments and no net spin, and lies 0.10 eV below the state with no net spin from which the search began, which is part of its gain on relaxing.", "With r²SCAN+rVV10, VASP also relaxed the states that are stable or nearly so in a larger supercell, of 114 atoms whose images lie 14.4 Å apart, and corrected them likewise. That changed their energies by +0.02 eV at +1, 0.00 eV at 0, +0.02 eV at −1 and +0.01 eV at −2. In that cell they and the perfect crystal were last relaxed with four k-points in place of one, which by itself changed their energies by up to 0.01 eV, except that a state with a trapped or a widely spread carrier kept one, and takes that change from a state without it. DD-RSH-CAM wasn't run in that cell, and its energies at those charges are given the same changes. Any other charge takes the change of the nearest one that was repeated without a trapped carrier. Where its own hole is spread and not trapped, that state takes the change of the one without it.", "As the Fermi level rises through the gap, the defect's charge seems to go from +1 to 0, then −1, then −2. (+1/0) isn't settled, and came out 0.04 eV above the valence-band top and 1.35 eV below the conduction-band bottom. (0/−1) lies 0.59 eV above the valence-band top and 0.80 eV below the conduction-band bottom. (−1/−2) lies 0.88 eV above the valence-band top and 0.51 eV below the conduction-band bottom.", "Counting from the valence-band top, the study from r²SCAN+rVV10's energies, in HSE06's gap of 1.4 eV, has (0/−1) at 0.62 eV; (−1/−2) at 0.93 eV. That puts (0/−1) 0.77 eV and (−1/−2) 0.46 eV below HSE06's conduction-band bottom.", "At a charge of −2, it has 3 Mo at 2.80 Å and 6 Se at 3.31 Å, where Se had 3 Mo at 2.51 Å and 6 Se at 3.31 Å, and lies 0.4 Å off the site. At a charge of −1, with one unpaired electron and 47% of the atoms' spin on one Mo, it has 3 Mo at 2.84 to 2.89 Å and 9 Se at 3.28 to 3.44 Å, where Se had 3 Mo at 2.51 Å and 6 Se at 3.31 Å, and lies 0.4 Å off the site. At a charge of 0, with two unpaired electrons and 71% of the atoms' spin on three Mo, it has 3 Mo at 2.90 to 2.97 Å and 9 Se at 3.28 to 3.39 Å, where Se had 3 Mo at 2.51 Å and 6 Se at 3.31 Å, and lies 0.5 Å off the site. At a charge of +1, with one unpaired electron and 72% of the atoms' spin on three Mo, it has 3 Mo at 2.94 to 3.00 Å and 9 Se at 3.27 to 3.35 Å, where Se had 3 Mo at 2.51 Å and 6 Se at 3.31 Å, and lies 0.6 Å off the site.", "The defect's own relaxation in DD-RSH-CAM gained 0.10 eV at +2, 0.01 eV at +1, 0.02 eV at 0, 0.01 eV at −1 and 0.00 eV at −2.", "At a charge of 0 the defect can capture an electron from the conduction-band bottom, which frees 0.80 eV. The atoms then move, by 2.1 amu^½ Å in mass-weighted distance, and give 0.12 eV to phonons, so the emission peaks at 0.68 eV. By the forces that set off that motion, the phonons' mean energy is 22 meV, and so the Huang–Rhys factor is 5.6. That makes the band 0.12 eV wide at half its height in the cold, and 0.19 eV at 300 K. The two states' parabolas cross 0.92 eV up, which is the classical barrier to capture without light. Any error in DD-RSH-CAM's gap passes into these energies. Stiff modes rule the phonons' mean energy, so the Huang–Rhys factor is a lower bound. This hybrid's light, as it's calculated here, wasn't checked against measurement.", "These further numbers aren't settled. Another state at a charge of +1 isn't counted, since a carrier has a wide orbital, which in so small a cell gains too much by exchange with itself. If it is counted, then by DD-RSH-CAM's own states, at +2, +1, 0, −1 and −2, (+1/0) lies 0.08 eV above the valence-band top. The energy of so spread a hole depends on the cell. At its one k-point, the perfect crystal's highest filled level lies 0.25 eV below the valence-band top, and the hole gains up to 0.14 eV by exchange with itself."]}, "run_times": ["HSE06 single point, with a search for lower states, in our DFT code, 2 runs (54 atoms): 351 to 1,852 s each on 8 vCPUs (AMD EPYC, Intel Xeon).", "HSE06 relaxation, with a search for lower states, in our DFT code, 9 runs (54 atoms): 194 to 2,222 s each on 8 vCPUs (AMD EPYC, Intel Xeon).", "HSE06 band edges of the host in our DFT code (6 atoms): 7 s on 16 vCPUs (AMD EPYC).", "HSE06 relaxation of the host's own cell in our DFT code (6 atoms): 10 s on 8 vCPUs (AMD EPYC).", "HSE06 band edges of the host in our DFT code (6 atoms): 25 s on 8 vCPUs (Intel Xeon).", "DD-RSH-CAM single point, with a search for lower states, in our DFT code, 2 runs (54 atoms): 367 to 2,003 s each on 8 vCPUs (AMD EPYC, Intel Xeon).", "DD-RSH-CAM relaxation, with a search for lower states, in our DFT code, 9 runs (54 atoms): 278 to 2,567 s each on 8 vCPUs (AMD EPYC, Intel Xeon).", "DD-RSH-CAM band edges of the host in our DFT code (6 atoms): 7 s on 16 vCPUs (AMD EPYC).", "DD-RSH-CAM relaxation of the host's own cell in our DFT code (6 atoms): 13 s on 8 vCPUs (AMD EPYC).", "DD-RSH-CAM band edges of the host in our DFT code (6 atoms): 30 s on 8 vCPUs (Intel Xeon).", "HSE06 single point of a reference in our DFT code, 2 runs (2 to 3 atoms): 12 to 17 s each on 8 vCPUs (AMD EPYC).", "r²SCAN+rVV10 single point, with a search for lower states, in our DFT code, 4 runs (54 atoms): 124 to 254 s each on 8 vCPUs (AMD EPYC, Intel Xeon).", "r²SCAN+rVV10 single point of a reference in our DFT code, 2 runs (2 to 3 atoms): 3 to 5 s each on 8 vCPUs (AMD EPYC, Intel Xeon).", "G₀W₀ of the host in our DFT code (6 atoms): 16 s on 16 vCPUs (AMD EPYC).", "G₀W₀ of a doped supercell in our DFT code (54 atoms): 100 s on 16 vCPUs (Intel Xeon)."]}